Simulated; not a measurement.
{"formula": "PuF3", "space_group": "P6_3/mmc", "property": "band gap", "method": {"name": "HSE06, without phonons or spin–orbit coupling", "program": "our DFT code", "known_error": "We have no test on such magnets, and in our tests on four magnetic dioxides of actinides HSE06 missed the measured gap by 0.3 eV on average."}, "notes": ["HSE06's band edges were sought on its k-mesh, at points where the ground state's bands lie at or near their edges, and where its own levels pointed to a narrower gap. So a place that symmetry doesn't fix is usually taken from those bands, and is only rough.", "Spin–orbit coupling, which is left out, splits a partly filled f shell, and may change this gap markedly.", "Coordinates of k are in the reciprocal axes of the conventional cell.", "The remaining notes are on the crystal's structure and ground state.", "A real form can lie above another if it is made at high pressure or temperature. DFT can also misrank two forms, as r²SCAN puts rutile above anatase, and hcp Co above bcc.", "A partly filled 5f shell has several states in r²SCAN, and a calculation can end in one that is up to 0.1 eV per atom above the lowest, with another gap and another ranking of the magnetic orders.", "r²SCAN puts the filled 5f levels of plutonium too high and the empty ones too low, so the real gap may be much wider than r²SCAN's, as it was by 1.5 to 2 eV in our tests of three dioxides.", "r²SCAN can choose the wrong magnetic order, or give one to a crystal that really has none."], "caution": "The crystal's structure or ground state is in some doubt; see the notes after the results.", "structure": {"cell": {"a": 4.103, "c": 7.166}, "sites": [["Pu", "2c", "1/3", "2/3", 0.25], ["F", "2b", 0, 0, 0.25], ["F", "4f", "1/3", "2/3", 0.579]], "relaxed_in": "r²SCAN", "starting_structure": "a calculated one from the Materials Project"}, "values": {"band_gap_eV": 3.74, "gap_type": "direct", "valence_top_at": "near k = (0, 0, 0.39)", "conduction_bottom_at": "near k = (0, 0, 0.39)", "least_direct_gap_eV": 3.74, "band_gap_with_spin_orbit_eV": null}, "ground_state": {"method": "r²SCAN", "program": "our DFT code", "energy_above_hull_meV_per_atom": 15, "band_gap_eV": 1.07, "band_gap_with_spin_orbit_eV": 0.83, "magnetic_order": "ferromagnetic", "kind_of_order_is_decided_in_this_method": false}, "repeats": [{"of": "relaxation and ground state", "report": ["Where the record gives no value, any figure that this repeat has for it isn't a value either.", "VASP relaxed PuF₃ again in r²SCAN, from our DFT code's structure but with its own starting spins, with VASP's own PAW files and energies of the elements. Our DFT code's values are in brackets.", "It has space group P6_3/mmc, with a = 4.101 Å (4.103 Å), c = 7.164 Å (7.166 Å), and no atom shifted by more than 0.001 Å within the cell.", "Formation energy: −4.174 eV per atom (−4.179).", "Volume: 13.04 Å³ per atom (13.06).", "Gap in HSE06: 3.75 eV (3.74).", "Gap in r²SCAN: 1.06 eV (1.07).", "Net moment: 5.00 μB per formula unit (5.00).", "Largest site moment: 4.46 μB (4.47).", "Magnetism: ferromagnetic, with a net moment of 5.00 μB per formula unit (μ₀M = 1.117 T). The moments within atomic spheres, whose radii are about 0.4 of each atom's shortest bond and so grow with it, are Pu 4.46 μB.", "This is the lowest state found from seven collinear starts. On the structure relaxed from parallel spins, rougher runs with fewer k-points give the states these energies in meV per Pu, by the share of Pu–Pu pairs that are opposed: 2/3 at 4.10 Å, 1/3 at 4.29 Å and 2/3 at 5.94 Å, −2.5; 2/3 at 4.10 Å, half at 4.29 Å and half at 5.94 Å, −0.1; parallel, 0; none at 4.10 Å, half at 4.29 Å and half at 5.94 Å, +0.6. With the full k-points, and relaxed only where that promised a gain, the best other state (none at 4.10 Å, all at 4.29 Å and all at 5.94 Å) lies 1.2 meV per Pu higher. The list leaves out further states, from +1.2 up.", "For the gap, VASP ran HSE06 on a coarse k-mesh. Its gap is corrected by the change in our DFT code's from that mesh to the ground state's, which is under 0.01 eV."], "run_times": {"this_calculation": ["The learned potential PET-OMat, finite-difference Hessian to precondition DFT's relaxation (8 atoms): 13 s on 4 vCPUs (AMD EPYC).", "Our DFT code, HSE06 single point with band energies (8 atoms, 32 k-points, bands at 3 k-points, spin-polarised): 26 s on 16 vCPUs (AMD EPYC)."]}}], "notes_on_the_results": {"notes": ["Both edges belong to the majority spin.", "The valence bands are as high at K, to within 0.01 eV.", "HSE06 with spin–orbit coupling isn't set up here for magnets. The change that the coupling makes in r²SCAN would leave a gap of 3.50 eV, but what it does to this partly filled shell there needn't hold in HSE06.", "The remaining notes are on the crystal's structure and ground state.", "The crystal lies 15 meV per atom above another structure of this formula, one built by analogy with a form of NdF₃, in space group P-3c1.", "The ground state's moments on plutonium are the spins alone, without the orbital moments that spin–orbit coupling brings. The real moments on plutonium, and their order, may be quite different, or they may vanish.", "The magnetic order is undecided, since the lowest states are too close to rank with confidence."]}, "run_times": {"this_property": ["Our DFT code, HSE06 single point with band energies, 2 runs (8 atoms, 75 k-points, bands at 6 k-points, spin-polarised): 60 to 84 s each on 16 vCPUs (AMD EPYC).", "Our DFT code, PBEsol+U single point, 2 runs (8 atoms, 32 k-points, spin-polarised): 4 to 5 s each on 4 vCPUs (AMD EPYC).", "Our DFT code, PBEsol+U search for the lowest filling of the orbitals (8 atoms, 32 k-points, spin-polarised, light settings): 16 s on 4 vCPUs (AMD EPYC).", "Together these used 40 vCPU-minutes."]}}